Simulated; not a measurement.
{"formula": "GdVB4", "space_group": "Pbam", "property": "relaxed structure and formation energy", "method": {"name": "r²SCAN", "program": "dft", "known_error": "On alloys and other crystals with few anions or none in our tests, it missed measured formation enthalpies by 0.05 eV per atom and volumes by 1.5% on average. Its competing phases and elements may have used one too. Put on one zero, their energies agreed within 0.13 meV per atom in nine of ten, but about one magnetic run in fifty ended in another state."}, "notes": ["A learned potential took the relaxation's first steps, and DFT finished it. No distortion of lower symmetry was looked for, except any that an order of spins or orbitals brings, so the crystal may be unstable against one.", "The hull is built from a list of measured and predicted phases of these elements, in the same method. Most of those were relaxed by a learned potential and then loosely by DFT, which in a few left the potential's cell as it was.", "In our tests the cohesive energies of 22 transition metals missed by 0.4 eV per atom on average, and a compound carries its elements' errors in proportion.", "The states at the Fermi level are averaged over about 0.1 eV.", "A label such as B1 counts that element's sites, in the structure's order.", "Our list of phases has no other structure of this formula, so none was compared.", "r²SCAN can choose the wrong magnetic order in a metal."], "caution": "Some of these results are doubtful; see the notes after them.", "values": {"formation_energy_eV_per_atom": -0.721, "energy_above_hull_meV_per_atom": 7, "cohesive_energy_eV_per_atom": 6.3, "band_gap_eV": 0.0, "states_at_fermi_level_per_eV_per_atom": 0.21, "unenhanced_sommerfeld_coefficient_mJ_per_K2_per_mol_of_atoms": 0.49, "density_g_per_cm3": 6.85, "volume_Å3_per_atom": 10.16, "magnetic_order": "ferromagnetic", "kind_of_order_is_decided_in_this_method": false, "net_moment_μB_per_formula_unit": 6.91, "dimensions_of_bonding": 3, "is_polar": false, "nearest_neighbours_Å": {"B–B": 1.76, "V–B": 2.29, "Gd–B": 2.64}, "neighbours": {"Gd": "14 B at 2.64 to 2.78 Å, 4 V (2 at 3.11, 1 at 3.12 and 1 at 3.13 Å) and 5 Gd (2 at 3.47, 2 at 3.79 and 1 at 3.84 Å)", "V": "10 B at 2.29 to 2.33 Å, 1 V at 2.45 Å and 4 Gd (2 at 3.11, 1 at 3.12 and 1 at 3.13 Å)", "B1": "3 B (1 at 1.77 and 2 at 1.85 Å), 2 V at 2.33 Å and 4 Gd (2 at 2.68 and 2 at 2.78 Å)", "B2": "3 B (2 at 1.76 and 1 at 1.77 Å), 4 V (2 at 2.29 and 2 at 2.30 Å) and 2 Gd at 2.64 Å", "B3": "3 B (1 at 1.76, 1 at 1.82 and 1 at 1.84 Å), 2 V at 2.32 Å and 4 Gd (2 at 2.72 and 2 at 2.76 Å)", "B4": "3 B (1 at 1.84 and 2 at 1.85 Å), 2 V at 2.31 Å and 4 Gd (2 at 2.71 and 2 at 2.75 Å)"}, "lowest_mixture_of_other_formulas": [{"formula": "Gd2B5", "space_group": "P2_1/c", "share_of_atoms": 0.389, "formation_energy_eV_per_atom": -0.624, "structure_is_from": "the Materials Project"}, {"formula": "VB", "space_group": "Cmcm", "share_of_atoms": 0.333, "formation_energy_eV_per_atom": -0.917, "structure_is_from": "the Materials Project"}, {"formula": "GdB4", "space_group": "P4/mbm", "share_of_atoms": 0.278, "formation_energy_eV_per_atom": -0.646, "structure_is_from": "the Materials Project"}], "energy_above_that_mixture_meV_per_atom": 7}, "structure": {"cell": {"a": 6.027, "b": 11.67, "c": 3.466}, "sites": [["Gd", "4g", 0.1235, 0.1515, 0], ["V", "4g", 0.1259, 0.4177, 0], ["B", "4h", 0.0236, 0.6911, 0.5], ["B", "4h", 0.114, 0.5469, 0.5], ["B", "4h", 0.1374, 0.9673, 0.5], ["B", "4h", 0.2162, 0.8149, 0.5]], "relaxed_in": "r²SCAN", "before_relaxation": {"source": "a calculated one from the Materials Project", "space_group": "Pbam", "cell": {"a": 6.025, "b": 11.669, "c": 3.473}, "sites": [["Gd", "4g", 0.1243, 0.1515, 0], ["V", "4g", 0.1267, 0.4175, 0], ["B", "4h", 0.0223, 0.6917, 0.5], ["B", "4h", 0.1138, 0.5472, 0.5], ["B", "4h", 0.1367, 0.9673, 0.5], ["B", "4h", 0.2146, 0.8148, 0.5]]}}, "notes_on_the_results": {"notes": ["The formation energy is relative to ferromagnetic hcp Gd, bcc V and α-rhombohedral B.", "The relaxed crystal is itself among the listed phases, one from the Materials Project, and the Materials Project or the COD lists a sample in its space group.", "The magnetic order is undecided, since the lowest states are too close to rank with confidence."]}, "run_times": {"relaxation_and_ground_state": ["The learned potential PET-OMat, first guess at the structure, which DFT may not use (24 atoms): 9 s on 4 vCPUs (AMD EPYC).", "r²SCAN single point (24 atoms, 48 k-points, spin-polarised): 28 s on 4 vCPUs (AMD EPYC).", "r²SCAN single point, 19 runs (spin-polarised): from 13 s (24 atoms, 180 k-points, light settings) to 2.0 min (48 atoms, 192 k-points) on 16 vCPUs, summing to 12 min.", "r²SCAN relaxation, 2 runs (spin-polarised): 28 s (24 atoms, 160 k-points, 6 steps) and 1.9 min (48 atoms, 192 k-points, 4 steps) on 16 vCPUs (AMD EPYC).", "r²SCAN single point with band energies (24 atoms, 384 k-points, bands at 179 k-points, spin-polarised): 58 s on 16 vCPUs (AMD EPYC).", "Together these used 4.3 vCPU-hours."]}}